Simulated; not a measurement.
{"material": "amorphous SiO₂/largely crystalline HfO₂ with an oxide layer of 75% Lu and 25% Sc", "family": "dipole layers between amorphous silica and largely crystalline hafnia", "design": {"dopant": "Sc", "codopant": "Lu", "share": 75}, "added_cations_1e14_per_cm2": {"Lu": 5.44, "Sc": 1.81}, "method": "Learned potentials made this structure. NEP89 quenched the two films, and PET-MAD relaxed them, and then, with every mass set to 25 u, melted the middle of the stack at 5000 K, held it at 3200 K for 4.5 ps, cooled it to 1400 K in 9 ps and then to 100 K, and relaxed it. r²SCAN at 500 eV (PAW, Γ point, dipole correction) then relaxed it for up to 12 steps, towards 0.12 eV/Å. Atoms tagged 0 stayed where the potentials put them, and those tagged 2 moved as one body. The undoped stacks' and crystalline oxides' values were calculated beforehand in the DFT code, with the same PAW files. A threshold shift is the vacuum step of a blank, which is the same stack with a layer of HfO₂, less this stack's.", "check_against_measurements": "This method missed its check: for six elements, differences between mean shifts were 0.32 V off, where 0.25 was allowed and predicting no change gives 0.44. That supports a large change's direction, and not its size. The other quantities are unchecked. No measured shift was compared for Lu. Measured with Sc alone, in other stacks: −0.05 V for a whole film of its oxide, with fixed charge taken out (Adachi et al., ECS Transactions 11(4), 157, 2007).", "limits": "There is no silicon channel, gate metal or fixed charge, and the layer was put at the interface by hand. The potentials have no explicit long-range electrostatics. PET-MAD's energies favour large dipoles more than r²SCAN's do, so it probably exaggerates differences between layers. The slab's free faces can set its gap. The melt's height is fixed by an assumed volume for each oxide, which the added thickness mostly repeats.", "note": "This is one small glass. Its step scatters from glass to glass by 0.6 to 1.2 V, depending on the layer, so only the mean of many is a prediction. A state's shares are as the DFT code divides it among the atoms, and another division would give other shares.", "zero_of_the_shifts": "The blank only adds HfO₂ to HfO₂, which should shift nothing, yet its vacuum step lies 0.26 ± 0.05 V from that of the stack with no layer, for an unknown cause. So the zero of these shifts is unsure by about that much, and those from the blank were mostly more negative than the measured ones. This layer's mean shift is negative from the blank and positive from the stack with no layer, so the calculation doesn't show which way it moves a threshold.", "threshold_shift_of_all_cells_V": {"mean": -0.256, "standard_error": 0.078, "cells": 124, "mean_from_the_stack_with_no_layer": 0.012}, "r2SCAN": {"vacuum_step_hafnia_less_silica_eV": -1.157, "slab_gap_eV": 4.372, "highest_filled_state_shares": {"O": 0.95, "Si": 0.0, "Hf": 0.04, "Lu": 0.01, "Sc": 0.0}, "lowest_empty_state_shares": {"O": 0.41, "Si": 0.01, "Hf": 0.1, "Lu": 0.09, "Sc": 0.38}, "threshold_shift_V": -0.7, "largest_force_left_eV_per_angstrom": 0.078, "dopants": {"Lu": {"effective_coordination_number": 5.44, "oxygen_bond_angstrom": 2.229, "share_of_its_oxygens_on_Si": 0.3, "share_of_its_oxygens_on_Hf": 0.78}, "Sc": {"effective_coordination_number": 5.05, "oxygen_bond_angstrom": 2.098, "share_of_its_oxygens_on_Si": 0.22, "share_of_its_oxygens_on_Hf": 0.78}}, "Si_O_Si_bridges": 44, "oxygens_on_one_Si": 9, "O_O_bonds": 0}, "structure_from_the_learned_potentials": {"cell_angstrom": [10.5, 10.5, 29.0], "elements": "O O Si O Si O O O O O Si Si O O O O O O O Si O O Si O O O O O Si O O O O Si O Si O Si O O Si O O O Si O O O Si O Si Si Si Si Si O O O O O O O O O Si Si Si Si O Si O Si Hf O O O Hf Hf O O O O O O Hf Hf O O O O O O O O O O O O O O O Hf Hf O O Hf Hf O O Hf Hf O O O Hf O O Hf Hf Hf O Hf O O O O O Hf O O Hf Hf O Hf O O O O Hf Hf O O Hf Hf O Lu O Lu O Sc O O O O Lu Sc O O O Lu O O Lu Lu", "tags": "00010011011110000011101100110101000001010110010010111111110011111000000011221221212122212111122122222211211112222122112211212112221121111212111211111111111111111111", "positions_angstrom": [[3.497, 2.172, 6.303], [4.709, 10.22, 8.63], [0.591, 2.062, 8.665], [7.279, 2.465, 9.002], [2.102, 1.363, 6.313], [1.678, 7.81, 5.206], [0.852, 2.107, 10.266], [3.132, 3.44, 10.663], [9.574, 1.588, 8.322], [8.58, 0.924, 10.715], [6.942, 3.872, 9.639], [9.12, 5.123, 11.361], [5.783, 3.948, 10.762], [1.025, 2.388, 5.648], [9.637, 4.157, 6.396], [4.038, 8.484, 5.858], [7.383, 0.137, 8.272], [5.687, 0.768, 6.463], [4.776, 8.152, 10.824], [4.294, 4.44, 11.156], [10.03, 6.114, 10.445], [10.448, 8.305, 8.938], [4.548, 1.006, 9.589], [8.359, 4.182, 10.337], [1.365, 6.654, 7.586], [8.922, 6.267, 8.017], [8.232, 7.886, 10.243], [2.332, 7.813, 9.861], [2.509, 8.99, 5.964], [4.2, 4.577, 12.779], [2.26, 10.498, 5.438], [3.136, 0.92, 10.362], [4.19, 7.248, 8.234], [8.236, 1.189, 9.14], [9.948, 6.637, 5.671], [6.011, 10.142, 7.605], [7.526, 5.428, 5.976], [3.861, 7.277, 9.816], [5.747, 3.474, 6.378], [4.63, 7.287, 13.485], [4.978, 2.168, 6.918], [7.912, 6.017, 12.096], [9.926, 4.44, 12.546], [4.911, 2.234, 8.561], [9.001, 5.64, 6.525], [3.964, 5.8, 10.4], [5.216, 6.1, 6.338], [1.629, 1.094, 7.862], [9.186, 3.97, 13.976], [0.963, 3.523, 8.025], [5.144, 8.35, 12.388], [9.39, 7.132, 9.322], [5.619, 0.696, 12.353], [2.271, 2.119, 11.058], [8.13, 7.642, 11.855], [10.04, 2.75, 17.707], [2.377, 4.48, 14.965], [2.185, 2.074, 12.664], [6.573, 4.87, 8.431], [2.074, 9.091, 7.516], [7.142, 0.436, 12.873], [5.669, 0.936, 10.757], [8.335, 2.576, 13.052], [5.108, 1.97, 13.17], [8.588, 1.106, 12.353], [6.244, 4.941, 6.824], [4.938, 7.596, 6.866], [1.471, 7.997, 8.511], [6.199, 8.6, 7.138], [1.042, 6.544, 5.987], [1.518, 5.007, 5.703], [0.704, 3.779, 6.423], [9.977, 9.433, 19.595], [1.155, 2.812, 19.768], [6.378, 6.634, 21.979], [9.878, 4.111, 21.79], [6.314, 4.102, 19.729], [8.128, 5.519, 22.272], [8.124, 9.398, 23.725], [9.031, 8.222, 18.309], [6.378, 4.11, 21.788], [2.367, 3.139, 17.577], [2.878, 6.633, 21.981], [3.55, 7.892, 16.587], [4.627, 5.52, 22.271], [1.126, 0.271, 22.257], [8.131, 6.959, 23.792], [8.099, 10.162, 20.212], [9.877, 1.39, 21.971], [9.372, 7.995, 12.809], [4.406, 8.128, 19.448], [1.15, 5.295, 20.118], [2.753, 0.072, 18.025], [4.625, 9.399, 23.729], [4.628, 6.958, 23.794], [8.025, 2.88, 19.483], [6.375, 9.362, 21.776], [4.626, 4.145, 23.74], [9.878, 6.636, 21.97], [4.625, 1.703, 23.786], [9.878, 9.365, 21.774], [6.378, 8.108, 23.362], [4.71, 6.933, 17.905], [4.667, 0.085, 20.13], [2.878, 9.36, 21.775], [9.985, 4.039, 19.561], [8.128, 1.741, 17.796], [6.704, 2.919, 16.918], [8.152, 0.873, 15.807], [1.126, 5.519, 22.27], [9.878, 8.107, 23.356], [1.128, 4.145, 23.742], [1.127, 1.702, 23.788], [1.307, 7.498, 15.091], [2.878, 8.108, 23.362], [2.876, 1.386, 21.97], [1.144, 0.148, 20.143], [4.683, 3.84, 17.06], [9.877, 2.852, 23.369], [6.377, 2.852, 23.368], [10.049, 2.924, 14.908], [1.251, 1.472, 18.166], [8.126, 4.145, 23.744], [1.161, 0.726, 16.15], [2.876, 4.109, 21.786], [6.161, 5.295, 18.075], [4.55, 2.661, 15.461], [4.626, 0.27, 22.256], [1.122, 6.958, 23.792], [6.377, 1.386, 21.973], [9.852, 7.441, 14.659], [2.787, 4.199, 19.567], [8.127, 1.703, 23.79], [2.866, 9.464, 19.649], [6.915, 0.1, 17.985], [8.129, 5.399, 20.052], [1.261, 8.49, 18.755], [1.126, 9.398, 23.728], [3.389, 3.118, 13.891], [8.127, 0.273, 22.256], [7.906, 7.363, 15.596], [9.808, 0.322, 18.186], [6.246, 9.501, 19.553], [2.877, 2.852, 23.366], [5.062, 5.612, 15.77], [8.135, 6.339, 18.081], [6.77, 8.182, 12.547], [1.599, 9.09, 16.678], [4.764, 9.873, 12.76], [8.078, 9.232, 16.818], [9.881, 9.181, 15.736], [9.832, 5.398, 14.854], [9.95, 5.253, 17.916], [3.403, 5.357, 17.922], [6.55, 6.187, 14.379], [10.043, 0.781, 15.015], [7.588, 4.325, 14.462], [9.82, 0.414, 13.081], [4.733, 3.084, 18.944], [6.732, 2.297, 14.793], [6.513, 8.025, 17.985], [4.602, 5.259, 20.245], [3.201, 6.513, 14.94], [0.592, 4.193, 16.337]]}, "structure_after_r2SCAN": {"cell_angstrom": [10.5, 10.5, 29.0], "elements": "O O Si O Si O O O O O Si Si O O O O O O O Si O O Si O O O O O Si O O O O Si O Si O Si O O Si O O O Si O O O Si O Si Si Si Si Si O O O O O O O O O Si Si Si Si O Si O Si Hf O O O Hf Hf O O O O O O Hf Hf O O O O O O O O O O O O O O O Hf Hf O O Hf Hf O O Hf Hf O O O Hf O O Hf Hf Hf O Hf O O O O O Hf O O Hf Hf O Hf O O O O Hf Hf O O Hf Hf O Lu O Lu O Sc O O O O Lu Sc O O O Lu O O Lu Lu", "tags": "00010011011110000011101100110101000001010110010010111111110011111000000011221221212122212111122122222211211112222122112211212112221121111212111211111111111111111111", "positions_angstrom": [[3.497, 2.172, 6.303], [4.709, 10.22, 8.63], [0.591, 2.062, 8.665], [7.287, 2.465, 8.999], [2.102, 1.363, 6.313], [1.678, 7.81, 5.206], [0.867, 2.102, 10.26], [3.144, 3.427, 10.595], [9.574, 1.588, 8.322], [8.598, 0.882, 10.68], [6.952, 3.872, 9.627], [9.184, 5.134, 11.281], [5.798, 3.936, 10.744], [1.025, 2.388, 5.648], [9.637, 4.157, 6.396], [4.038, 8.484, 5.858], [7.383, 0.137, 8.272], [5.687, 0.768, 6.463], [4.782, 8.153, 10.821], [4.298, 4.428, 11.108], [10.083, 6.135, 10.384], [10.448, 8.305, 8.938], [4.565, 1.002, 9.589], [8.378, 4.216, 10.279], [1.365, 6.654, 7.586], [8.922, 6.267, 8.017], [8.217, 7.872, 10.186], [2.334, 7.81, 9.859], [2.509, 8.99, 5.964], [4.215, 4.562, 12.715], [2.26, 10.498, 5.438], [3.162, 0.908, 10.37], [4.19, 7.248, 8.234], [8.236, 1.189, 9.14], [9.948, 6.637, 5.671], [6.011, 10.142, 7.605], [7.526, 5.428, 5.976], [3.864, 7.278, 9.815], [5.747, 3.474, 6.378], [4.718, 7.309, 13.483], [4.978, 2.168, 6.918], [8.004, 6.032, 12.068], [10.036, 4.406, 12.394], [4.911, 2.234, 8.561], [9.001, 5.64, 6.525], [3.982, 5.793, 10.357], [5.216, 6.1, 6.338], [1.629, 1.094, 7.862], [9.29, 3.977, 13.822], [0.963, 3.523, 8.025], [5.194, 8.364, 12.372], [9.395, 7.141, 9.292], [5.691, 0.704, 12.32], [2.292, 2.115, 11.038], [8.189, 7.663, 11.799], [10.154, 2.904, 17.522], [2.485, 4.505, 14.886], [2.226, 2.074, 12.642], [6.573, 4.87, 8.431], [2.074, 9.091, 7.516], [7.212, 0.445, 12.851], [5.719, 0.906, 10.721], [8.425, 2.588, 12.952], [5.189, 2.008, 13.079], [8.651, 1.102, 12.298], [6.244, 4.941, 6.824], [4.938, 7.596, 6.866], [1.471, 7.997, 8.511], [6.199, 8.6, 7.138], [1.042, 6.544, 5.987], [1.518, 5.007, 5.703], [0.704, 3.779, 6.423], [10.118, 9.649, 19.324], [1.27, 3.065, 19.528], [6.513, 6.98, 21.671], [10.013, 4.457, 21.481], [6.503, 4.291, 19.453], [8.263, 5.865, 21.963], [8.259, 9.744, 23.417], [9.115, 8.412, 18.151], [6.513, 4.456, 21.479], [2.553, 3.244, 17.393], [3.013, 6.979, 21.672], [3.727, 7.963, 16.612], [4.762, 5.866, 21.963], [1.261, 0.617, 21.949], [8.266, 7.305, 23.483], [8.241, 10.611, 19.866], [10.012, 1.736, 21.663], [9.458, 8.041, 12.699], [4.538, 8.411, 19.416], [1.282, 5.572, 19.814], [2.937, 0.269, 17.742], [4.76, 9.745, 23.421], [4.763, 7.304, 23.486], [8.177, 3.1, 19.293], [6.51, 9.708, 21.467], [4.761, 4.491, 23.432], [10.013, 6.982, 21.661], [4.76, 2.049, 23.478], [10.013, 9.711, 21.465], [6.513, 8.454, 23.054], [4.841, 7.003, 18.07], [4.804, 0.394, 19.825], [3.013, 9.706, 21.467], [10.112, 4.287, 19.304], [8.27, 1.826, 17.7], [6.799, 2.972, 16.837], [8.319, 1.007, 15.659], [1.262, 5.865, 21.962], [10.013, 8.453, 23.048], [1.263, 4.491, 23.434], [1.262, 2.048, 23.48], [1.458, 7.52, 15.002], [3.013, 8.454, 23.054], [3.012, 1.732, 21.662], [1.276, 0.442, 19.821], [4.782, 3.887, 16.867], [10.013, 3.198, 23.061], [6.512, 3.198, 23.059], [10.21, 2.989, 14.74], [1.398, 1.638, 17.924], [8.261, 4.491, 23.435], [1.356, 0.88, 15.921], [3.011, 4.455, 21.478], [6.312, 5.436, 17.802], [4.63, 2.588, 15.384], [4.761, 0.616, 21.947], [1.258, 7.304, 23.483], [6.512, 1.732, 21.665], [10.014, 7.508, 14.533], [2.874, 4.389, 19.286], [8.262, 2.049, 23.482], [3.02, 9.724, 19.386], [6.999, 0.196, 17.668], [8.261, 5.649, 19.774], [1.388, 8.727, 18.532], [1.261, 9.744, 23.42], [3.458, 3.111, 13.844], [8.262, 0.619, 21.948], [8.081, 7.421, 15.51], [9.942, 0.431, 17.834], [6.355, 9.735, 19.308], [3.012, 3.198, 23.057], [5.231, 5.411, 15.463], [8.242, 6.54, 17.768], [6.83, 8.191, 12.492], [1.817, 9.222, 16.462], [4.835, 9.89, 12.756], [8.252, 9.414, 16.59], [10.051, 9.283, 15.545], [9.938, 5.468, 14.639], [10.074, 5.453, 17.644], [3.508, 5.474, 17.58], [6.708, 6.203, 14.249], [10.206, 0.878, 14.857], [7.727, 4.335, 14.367], [9.914, 0.417, 12.956], [4.819, 3.34, 18.872], [6.819, 2.338, 14.711], [6.595, 8.123, 17.932], [4.757, 5.715, 19.868], [3.38, 6.513, 15.034], [0.679, 4.324, 16.124]]}, "run_times": ["melt and quench of 2 cells with the learned potential PET-MAD, 64 runs (164 atoms): 2,024 to 5,140 s each on 4 vCPUs (AMD EPYC, Intel Xeon).", "r²SCAN relaxation, 128 runs (164 atoms): 130 to 1,020 s each on 16 vCPUs (AMD EPYC, Intel Xeon).", "HSE06 single point, 4 runs (164 atoms): 425 to 596 s each on 16 vCPUs (AMD EPYC)."]}